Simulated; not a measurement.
{"formula": "C10H12CoN6O6", "space_group": "C2/c", "property": "electric field gradients and quadrupole couplings", "method": {"name": "r²SCAN+rVV10", "program": "dft", "known_error": "In our tests on 74 crystals, none a known magnet or with a U, 83 quadrupole couplings lay typically 10% from the measured ones, but small ones can be far off, and in four salts with nearly degenerate d orbitals Fe's Mössbauer splittings were mostly 1.6 to 3 times too large."}, "notes": ["The gradients are for atoms at rest. Vzz is the tensor's principal value of largest size. A coupling is the size of eQVzz/h, for the isotope's tabulated quadrupole moment Q (Stone, IAEA, INDC(NDS)-0833, 2021). A site's number counts its element's sites in the structure's order.", "The gradients are those of the magnetic state, whose order, uneven filling of the orbitals or slight distortion can give a site a gradient or an asymmetry that the structure's symmetry forbids. Where it makes a site's atoms differ, the largest is given. An NQR line leaves out the hyperfine field of that order, which would split it.", "Our tests had no ²H, and no ¹⁴N in a molecule. Where water or a CH₃, NH₃ or NH₄ group turns, a measured coupling is an average, and can be far smaller.", "The remaining notes are on the crystal's structure and ground state.", "Without a U, the gap in r²SCAN+rVV10 of a compound with moments on an open d shell can be several times too narrow.", "r²SCAN+rVV10 can choose the wrong magnetic order, or give one to a crystal that really has none."], "caution": "Some of these results are doubtful; see the notes after them.", "structure": {"cell": {"a": 7.653, "b": 12.548, "c": 13.447, "beta": 90.64}, "sites": [["Co", "4e", 0, 0.2032, 0.25], ["C", "8f", 0.0139, 0.2377, 0.5722], ["C", "8f", 0.044, 0.2559, 0.4721], ["C", "8f", 0.1403, 0.1168, 0.0681], ["C", "8f", 0.1654, 0.0959, 0.965], ["C", "8f", 0.2273, 0.0564, 0.1502], ["O", "8f", 0.186, 0.082, 0.2381], ["O", "8f", 0.1644, 0.4851, 0.3718], ["O", "8f", 0.1947, 0.3137, 0.2632], ["N", "8f", 0.0344, 0.195, 0.0965], ["N", "8f", 0.0882, 0.1595, 0.8961], ["N", "8f", 0.2359, 0.4842, 0.0673], ["H", "8f", 0.0742, 0.2877, 0.629], ["H", "8f", 0.1281, 0.3188, 0.4461], ["H", "8f", 0.174, 0.3829, 0.2971], ["H", "8f", 0.1688, 0.4743, 0.5151], ["H", "8f", 0.2351, 0.5041, 0.1406], ["H", "8f", 0.2168, 0.1743, 0.7888]], "relaxed_in": "r²SCAN+rVV10", "starting_structure": "a measured one from the Crystallography Open Database"}, "values": {"sites": {"Co": {"Vzz_1e21_V_per_m2": -14.3, "asymmetry": 0.59, "Vzz_axis": "at 79° to its shortest bond (to O)", "isotope": "59Co", "quadrupole_coupling_size_MHz": 146, "highest_NQR_line_MHz": 30.1}, "C1": {"Vzz_1e21_V_per_m2": 3.49, "asymmetry": 0.59}, "C2": {"Vzz_1e21_V_per_m2": -2.11, "asymmetry": 0.59}, "C3": {"Vzz_1e21_V_per_m2": -1.19, "asymmetry": 0.68}, "C4": {"Vzz_1e21_V_per_m2": 2.68, "asymmetry": 0.44}, "C5": {"Vzz_1e21_V_per_m2": 3.32, "asymmetry": 0.25}, "O1": {"Vzz_1e21_V_per_m2": -10.1, "asymmetry": 0.96, "isotope": "17O", "quadrupole_coupling_size_MHz": 6.22, "highest_NQR_line_MHz": 1.66}, "O2": {"Vzz_1e21_V_per_m2": -12.7, "asymmetry": 0.52, "isotope": "17O", "quadrupole_coupling_size_MHz": 7.89, "highest_NQR_line_MHz": 2.26}, "O3": {"Vzz_1e21_V_per_m2": -12.9, "asymmetry": 0.62, "isotope": "17O", "quadrupole_coupling_size_MHz": 7.97, "highest_NQR_line_MHz": 2.25}, "N1": {"Vzz_1e21_V_per_m2": -8.21, "asymmetry": 0.47, "isotope": "14N", "quadrupole_coupling_size_MHz": 4.06, "highest_NQR_line_MHz": 3.52}, "N2": {"Vzz_1e21_V_per_m2": -7.98, "asymmetry": 0.04, "isotope": "14N", "quadrupole_coupling_size_MHz": 3.94, "highest_NQR_line_MHz": 3.0}, "N3": {"Vzz_1e21_V_per_m2": -6.94, "asymmetry": 0.39, "isotope": "14N", "quadrupole_coupling_size_MHz": 3.43, "highest_NQR_line_MHz": 2.91}, "H1": {"Vzz_1e21_V_per_m2": 2.74, "asymmetry": 0.08, "isotope": "2H", "quadrupole_coupling_size_MHz": 0.19, "highest_NQR_line_MHz": 0.146}, "H2": {"Vzz_1e21_V_per_m2": 2.84, "asymmetry": 0.11, "isotope": "2H", "quadrupole_coupling_size_MHz": 0.196, "highest_NQR_line_MHz": 0.153}, "H3": {"Vzz_1e21_V_per_m2": 2.87, "asymmetry": 0.17, "isotope": "2H", "quadrupole_coupling_size_MHz": 0.198, "highest_NQR_line_MHz": 0.157}, "H4": {"Vzz_1e21_V_per_m2": 3.49, "asymmetry": 0.15, "isotope": "2H", "quadrupole_coupling_size_MHz": 0.241, "highest_NQR_line_MHz": 0.19}, "H5": {"Vzz_1e21_V_per_m2": 3.22, "asymmetry": 0.19, "isotope": "2H", "quadrupole_coupling_size_MHz": 0.222, "highest_NQR_line_MHz": 0.177}, "H6": {"Vzz_1e21_V_per_m2": 3.01, "asymmetry": 0.14, "isotope": "2H", "quadrupole_coupling_size_MHz": 0.208, "highest_NQR_line_MHz": 0.163}}}, "ground_state": {"method": "r²SCAN+rVV10", "program": "dft", "energy_above_hull_meV_per_atom": 140, "magnetic_order": "ferromagnetic", "kind_of_order_is_decided_in_this_method": false}, "notes_on_the_results": {"notes": ["By Löwdin's projections, Co's d orbitals hold 7.23 electrons, and dxy + dx²−y² − (dxz + dyz)/2 − dz² is −0.44, with z along the axis of Vzz. These counts move charge from anions to cations, so they compare only between sites with like neighbours, and to about 0.03 electron. A positive imbalance makes Vzz more positive, but uneven p orbitals, which aren't counted, often outweigh it.", "Where the asymmetry is near 1, Vzz's sign and axis say little.", "The remaining notes are on the crystal's structure and ground state.", "Its volume ends 6% smaller than in the measured structure from which it began. The calculation leaves out thermal and zero-point expansion.", "The magnetic order is undecided, since the lowest states are too close to rank with confidence. The spins lie 7.3 Å or more apart and hardly couple, so they would be paramagnetic at all but the lowest temperatures."]}, "run_times": {"this_property": ["r²SCAN+rVV10 single point with electric field gradients (70 atoms, 60 k-points, spin-polarised): 1.8 min on 16 vCPUs (Intel Xeon).", "r²SCAN+rVV10 single point (70 atoms, 60 k-points, spin-polarised): 2.1 min on 16 vCPUs (Intel Xeon).", "Together these used 63 vCPU-minutes."]}}